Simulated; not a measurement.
{"formula": "AlCrGeO6", "space_group": "P4_2nm", "property": "plasma frequency and Fermi velocity", "method": {"name": "r²SCAN+U (U = 1 eV on Cr)", "program": "The DFT code and BoltzTraP2 26.3.1", "known_error": "In our tests on 28 metals, its plasma frequencies missed the measured ones by 13% in the median and were mostly too high, most of all in the magnets Fe and FeSn, at 1.7 and 2.6 times the measured."}, "notes": ["BoltzTraP2 interpolated the bands from 312 irreducible k-points. The sums over the Fermi surface are at 300 K, without spin–orbit coupling. The plasma frequency is Drude's, unscreened. All electrons are taken to have one mean free path λ, which isn't calculated. Correlations that make electrons heavier are left out.", "These figures depend on the U, and this method can leave a real Mott insulator metallic.", "These are the figures of the magnetic order that is given, and can change much with that order.", "The remaining notes are on the crystal's structure and ground state.", "r²SCAN+U can choose the wrong magnetic order, or give one to a crystal that really has none."], "caution": "Some of these results are doubtful; see the notes after them.", "structure": {"cell": {"a": 4.382, "c": 8.584}, "sites": [["Al", "2a", 0, 0, 0], ["Cr", "2a", 0, 0, 0.3327], ["Ge", "2a", 0, 0, 0.6671], ["O", "4c", 0.1957, 0.1957, 0.1671], ["O", "4c", 0.195, 0.195, 0.4989], ["O", "4c", 0.1992, 0.1992, 0.8329]], "relaxed_in": "r²SCAN+U (U = 1 eV on Cr)", "starting_structure": "a calculated one from the Alexandria database"}, "values": {"plasma_frequency_eV": 0.7, "rms_fermi_velocity_1e5_m_per_s": 1.51, "resistivity_times_mean_free_path_1e-16_ohm_m2": 155, "lowest_plasma_frequency_eV": 0.68, "highest_plasma_frequency_eV": 0.71, "resistivity_times_mean_free_path_along_best_axis_1e-16_ohm_m2": 154, "resistivity_times_mean_free_path_along_worst_axis_1e-16_ohm_m2": 157, "spin_polarisation_of_current_percent": 100}, "ground_state": {"method": "r²SCAN+U", "program": "dft", "energy_above_hull_meV_per_atom": 76, "magnetic_order": "ferromagnetic"}, "notes_on_the_results": {"notes": ["The plasma frequency is 0.71 eV in the ab plane and 0.68 along c, with a root mean square of 0.70.", "The resistivity times λ is 154 × 10⁻¹⁶ Ω m² in the ab plane and 157 along c, with a harmonic mean of 155.", "The mean plasma frequency is 0.70 eV for the majority spin and 0.00 eV for the minority spin, which add in squares. In these sums the two spins have 0.08 and 0.00 states per eV and atom. With one relaxation time, the current's spin polarisation is 100%, in favour of the majority spin.", "In this method it has few carriers, whose number rests on a slight overlap of the bands, so these figures are only rough.", "The remaining notes are on the crystal's structure and ground state.", "The crystal comes out as a metal with its U, which suits insulators: a U favours moments, and an order of charges or orbitals that would open a gap can be missed."]}, "run_times": {"this_property": ["r²SCAN+U single point with band energies, 5 runs (18 atoms, 512 k-points, spin-polarised): from 27 s (bands at 56 k-points) to 69 s (bands at 320 k-points) on 16 vCPUs (AMD EPYC), summing to 4.2 min.", "BoltzTraP2, band interpolation and Boltzmann transport, 3 runs (18 atoms, 8 bands): from 3 s (56 irreducible k-points) to 4 s (312 irreducible k-points) on 4 vCPUs (AMD EPYC), summing to 10 s.", "Together these used 68 vCPU-minutes."]}}